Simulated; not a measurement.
{"formula": "ZnSiO3", "space_group": "C2/c", "property": "surface energy and band edges", "of": {"face": "(1 1 0)", "termination": "O (out of SiO2), with SiO (out of SiO2) at 1.52 Å and O at 1.88 Å beneath it as cut"}, "method": {"name": "r²SCAN on a slab, with HSE06 for the band edges that are marked so", "program": "dft", "known_error": "In our tests on ten faces, ionisation energies were on average 0.4 eV off in HSE06 and 0.8 in r²SCAN, and up to 1.1 and 1.7 too low (MgO), and seven faces' affinities 0.3 and 0.4 eV off on average, and up to 0.9 and 1.2; the surface energy is untested."}, "notes": ["The band edges are the crystal's own, and leave out the face's states in the gap.", "The cut isn't flat, but goes round some atoms.", "The cut breaks 11.7 Zn–O (1.91 to 2.09 Å) bonds per nm², for the two new faces together.", "The slab is bare and stoichiometric. A learned potential (PET-OMat) chose its cut and starting positions, from which r²SCAN relaxed it, with its middle held. A reconstruction may have been missed.", "The remaining notes are on the crystal's structure and ground state.", "The measured crystal that matches it was made under high pressure, and may be only metastable at normal pressure.", "The gap in r²SCAN is typically 20 to 30% too narrow, by our tests."], "caution": "Some of these results are doubtful; see the notes after them.", "structure": {"cell": {"a": 9.8, "b": 9.204, "c": 5.294, "beta": 111.73}, "sites": [["Zn", "4e", 0, 0.109, 0.25], ["Zn", "4e", 0, 0.7661, 0.25], ["Si", "8f", 0.1976, 0.4154, 0.2334], ["O", "8f", 0.1207, 0.2606, 0.1253], ["O", "8f", 0.1231, 0.0865, 0.644], ["O", "8f", 0.1448, 0.4735, 0.4737]], "relaxed_in": "r²SCAN", "starting_structure": "a calculated one from the Materials Project", "slab": {"atoms": 60, "thickness_A": 19.4, "surface_cell": {"a": 5.29, "b": 6.72, "gamma": 74.3}}}, "values": {"surface_energy_J_per_m2": 1.15, "ionisation_energy_eV": 8.94, "electron_affinity_eV": 4.73, "ionisation_energy_hse06_eV": 9.93, "electron_affinity_hse06_eV": 4.38, "gap_at_face_eV": 3.27, "filled_surface_states_above_valence_top_eV": 0.83, "empty_surface_states_below_conduction_bottom_eV": 0.11, "tensile_surface_stress_averaged_over_directions_N_per_m": 0.9, "outer_atoms_move_out_from_slab_middle_A": {"O": -0.71}}, "ground_state": {"method": "r²SCAN", "program": "dft", "energy_above_hull_meV_per_atom": 28, "magnetic_order": "none"}, "notes_on_the_results": {"notes": ["Relaxing moves O atoms by up to 1.3 Å, so the values are of a face that has rearranged, and may no longer end as it was cut.", "The surface stress isn't converged with thickness: a thinner slab gives 0.4 N/m.", "Another cut of this face gives 0.95 J/m².", "The remaining notes are on the crystal's structure and ground state.", "The crystal's relaxation began in space group P2_1/c with 40 atoms in the primitive cell, and ended within 0.03 Å of the higher symmetry of space group C2/c."]}, "run_times": {"this_property": ["The learned potential PET-OMat, first guess at the structure, which DFT may not use (20 atoms): 13 s on 4 vCPUs (Intel Xeon).", "The learned potential PET-OMat, screening and relaxations of candidate slabs, 3 runs (at most 128 atoms): from 2.5 min (1 face) to 11 min (13 faces) on 16 vCPUs, summing to 17 min.", "r²SCAN relaxation in a fixed cell, 8 runs (cell with vacuum): from 19 s (40 atoms, 12 k-points, 6 steps) to 44 s (100 atoms, 8 k-points, 6 steps) on 16 vCPUs (AMD EPYC), summing to 4.1 min.", "r²SCAN single point, 11 runs (cell with vacuum): from 9 s (40 atoms, 12 k-points) to 41 s (100 atoms, 12 k-points) on 16 vCPUs (AMD EPYC), summing to 4.0 min.", "r²SCAN single point, 5 runs: from 12 s (20 atoms, 48 k-points) to 23 s (40 atoms, 6 k-points, cell with vacuum) on 4 vCPUs, summing to 91 s.", "r²SCAN single point with band energies, 4 runs (12 k-points, cell with vacuum): from 34 s (60 atoms, bands at 29 k-points) to 92 s (100 atoms, bands at 18 k-points) on 16 vCPUs (AMD EPYC), summing to 4.1 min.", "r²SCAN single point with band energies, 2 runs (20 atoms, bands at 1 k-point): 10 s (24 k-points) and 11 s (36 k-points) on 4 vCPUs (Intel Xeon).", "HSE06 single point with band energies (20 atoms, 24 k-points, bands at 1 k-point): 16 s on 16 vCPUs (AMD EPYC).", "HSE06 single point, 4 runs (6 k-points, cell with vacuum): from 36 s (40 atoms) to 72 s (60 atoms) on 16 vCPUs (AMD EPYC), summing to 3.6 min.", "Together these used 8.9 vCPU-hours.", "These runs were for 4 cuts of its faces together."]}}